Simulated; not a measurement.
{"material": "amorphous Zn₇₇Ge₁₃Si₁₀ oxide", "nominal_atomic_percent": {"Ge": 5.83, "O": 55.16, "Si": 4.48, "Zn": 34.53}, "how_its_cells_were_made": "The learned potential PET-MAD-S 1.6 cooled 6 melts of about 100 atoms (starting temperature 2400 to 2700 K) at 53 to 60 K/ps, with its pressure corrected to DFT's, to 45% of their starting temperature, and then to 300 K in a few ps. VASP, in r²SCAN+rVV10 without spin, then relaxed each glass's atoms and volume at 0 K. Springs kept the hot anions from pairing. So fast a quench leaves more disorder than a real glass has, and the composition may really crystallise or unmix.", "cell": "Number 4 of 6. One cell's values scatter about the glass's.", "atoms_in_the_cell": {"Ge": 5, "O": 54, "Si": 5, "Zn": 34}, "structure": {"method": "A learned potential's quench, last relaxed in r²SCAN+rVV10 by our DFT code.", "cubic_cell_side_angstrom": 10.557, "positions_angstrom": {"Ge": [[3.83, 8.75, 1.67], [3.01, 0.06, 9.82], [0.41, 2.12, 7.71], [0.05, 0.1, 3.25], [5.6, 3.4, 8.88]], "O": [[0.16, 3.69, 4.08], [9.46, 9.37, 10.22], [5.97, 5.34, 2.57], [9.86, 3.48, 7.47], [1.57, 9.79, 10.38], [9.17, 0.89, 3.89], [4.09, 9.07, 5.34], [0.66, 1.01, 1.9], [5.37, 8.31, 2.48], [6.65, 4.4, 7.84], [2.62, 5.89, 6.53], [4.28, 9.5, 10.54], [6.31, 1.79, 9.06], [10.54, 6.08, 6.86], [2.73, 2.75, 3.41], [3.06, 6.02, 3.58], [4.07, 3.15, 8.11], [7.93, 6.89, 8.06], [7.54, 1.31, 6.74], [5.29, 0.18, 7.17], [10.29, 0.65, 7.11], [4.69, 7.44, 8.03], [2.48, 8.46, 2.85], [7.3, 10.02, 8.73], [9.47, 8.94, 5.67], [0.23, 3.55, 0.96], [0.2, 6.94, 10.17], [4.77, 3.92, 4.87], [8.6, 6.33, 4.81], [1.22, 7.4, 4.9], [3.74, 10.49, 2.37], [8.9, 4.53, 9.99], [2.65, 4.52, 1.18], [5.25, 2.41, 2.7], [1.4, 8.26, 7.36], [0.73, 6.42, 2.42], [8.22, 7.93, 2.19], [4.16, 1.38, 5.01], [5.77, 4.22, 10.41], [2.96, 10.53, 8.09], [6.67, 7.15, 10.38], [9.15, 1.85, 10.31], [1.86, 2.59, 6.68], [10.42, 9.01, 2.82], [6.87, 0.35, 1.32], [8.01, 3.71, 4.99], [5.77, 6.47, 5.4], [3.58, 7.14, 0.78], [1.64, 4.85, 9.14], [6.93, 9.63, 4.51], [3.45, 1.54, 0.17], [1.16, 1.85, 9.27], [8.27, 3.37, 1.79], [1.26, 0.29, 4.6]], "Si": [[1.35, 6.88, 6.46], [4.29, 2.69, 3.99], [6.63, 0.65, 7.92], [1.83, 7.06, 3.4], [9.27, 3.31, 0.48]], "Zn": [[9.92, 7.95, 1.13], [1.92, 3.32, 10.36], [5.12, 0.95, 1.31], [8.48, 0.04, 5.58], [7.97, 8.32, 9.41], [7.98, 0.33, 10.39], [2.98, 10.04, 4.16], [2.61, 4.31, 7.61], [2.51, 1.5, 1.93], [1.38, 2.4, 4.81], [8.88, 7.31, 6.5], [4.0, 9.02, 7.27], [0.11, 0.6, 10.55], [5.54, 0.1, 5.21], [7.33, 5.5, 9.58], [8.94, 2.8, 3.54], [5.55, 8.1, 4.45], [6.7, 6.89, 1.74], [7.98, 3.22, 6.86], [9.75, 4.84, 5.32], [4.11, 5.45, 1.97], [3.65, 1.53, 7.03], [4.83, 7.58, 9.87], [10.32, 5.24, 8.8], [6.37, 3.64, 1.66], [0.6, 8.56, 9.21], [1.84, 6.1, 0.23], [0.6, 9.74, 6.28], [6.17, 6.51, 7.27], [4.02, 5.64, 5.21], [7.2, 9.59, 2.58], [9.24, 7.87, 3.89], [1.1, 4.41, 2.49], [6.86, 5.16, 4.41]]}}, "density": {"method": "The volume that VASP's r²SCAN+rVV10 gave after the learned potential's quench.", "known_error": "It was 4% from the measured density (root mean square) in 45 oxide glasses and dense films.", "g_per_cm3": 5.07}, "thermal_conductivity": {"method": "Calculated by the harmonic theory of Allen and Feldman, in r²SCAN+rVV10 without spin, by our plane-wave PAW DFT code. That relaxed the cell's atoms again at its volume, to 0.003 eV/Å, and found its force constants by perturbation theory, at 500 eV and Γ. They were interpolated to 4×4×4 wavevectors, with the long-ranged forces of the Born charges. A mode's diffusivity sums its couplings to the others by the heat flux, and we gave that sum's delta function a Gaussian's standard deviation of 1.1 meV, which is four spacings of the lower half of the modes. The modes have Bose–Einstein statistics, and the structure is frozen at every temperature. Anharmonicity, the long free paths of sound waves, any electrons' heat and a film's interfaces are left out.", "known_error": "It usually reads low, and it failed its check on films. For about 55 bulk oxide glasses at room temperature, it gave a median 0.8 of the measured value, and 0.65 to 1.1 for eight in ten. About a quarter of those were measured as diffusivities, which we multiplied by our own heat capacities. For 19 oxide and nitride films the median was 0.8 too, but that range was 0.5 to 1.6, and it predicted the changes between one laboratory's films no better than assuming none. In–Zn and In–Ga–Zn oxides read 0.45 to 0.75, and no oxide of Hf or Zr could be checked. Other temperatures are nearly unchecked, and the cold values can be much lower still, as Si₃N₄'s was at 100 K.", "at_300_k_w_per_m_k": 0.717, "along_x_y_and_z_at_300_k_w_per_m_k": [0.675, 0.712, 0.763], "by_temperature_w_per_m_k": {"100 K": 0.439, "150 K": 0.557, "200 K": 0.632, "250 K": 0.682, "300 K": 0.717, "400 K": 0.758, "500 K": 0.781, "600 K": 0.794}}, "dielectric_response": {"method": "Perturbation theory in r²SCAN+rVV10 by our DFT code, on a shifted 2×2×2 mesh, with the ions' part from the harmonic modes at Γ. One soft mode can dominate that part in a cell.", "known_error": "These weren't themselves checked against measurements. In 356 oxide cells both constants were a median 2% above those of a method in VASP, whose static constant erred by about 25% against measured oxides. That one was 1.6 to 1.8 times too high for five of nine films with much La or Zr, and only 0.4 to 0.6 of the four highest measured constants, those of Nb₂O₅, SrTa₂O₆, LaLuO₃ and a bismuth borate.", "electronic_dielectric_constant": 3.65, "static_dielectric_constant": 12.4, "mean_born_charges_e": {"Ge": 3.3, "O": -1.93, "Si": 3.23, "Zn": 2.11}}, "run_times": ["r²SCAN+rVV10 relaxation, perturbation theory with a field and Allen–Feldman sums in our DFT code (98 atoms): 405 s on 16 vCPUs (AMD EPYC)."]}